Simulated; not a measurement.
{"formula": "Y13Ru2", "space_group": "P-1", "property": "magnetic ground state among collinear orders", "method": {"name": "r²SCAN", "program": "dft", "known_error": "On metals with no moment on V to Ni or in an f shell in our tests, it told rightly whether a magnet has a net moment or is an antiferromagnet in 4 of 7, gave moments to 7 of 18 that have no magnetic order, and made weak magnets' moments several times too large. Its competing phases and elements may have used any of our builds. Put on one zero, their energies agreed within 0.13 meV per atom in nine of ten, but about one magnetic run in fifty ended in another state."}, "notes": ["The moments are spins alone, and a site's is that within a sphere whose radius is about 0.4 of its atom's shortest bond.", "A label such as Y2 counts that element's sites, in the structure's order.", "r²SCAN can give a metal moments that are too large, or that the real one lacks, and can choose the wrong order."], "caution": "Some of these results are doubtful; see the notes after them.", "structure": {"cell": {"a": 6.398, "b": 8.284, "c": 9.831, "alpha": 64.92, "beta": 89.17, "gamma": 82.53}, "sites": [["Y", "1a", 0, 0, 0], ["Y", "2i", 0.0643, 0.5238, 0.3132], ["Y", "2i", 0.1678, 0.0679, 0.6095], ["Y", "2i", 0.227, 0.6176, 0.9297], ["Y", "2i", 0.311, 0.1617, 0.2288], ["Y", "2i", 0.4003, 0.6788, 0.5536], ["Y", "2i", 0.4473, 0.2324, 0.8506], ["Ru", "2i", 0.1968, 0.8362, 0.2803]], "relaxed_in": "r²SCAN", "starting_structure": "a calculated one from the Alexandria database"}, "values": {"magnetic_order": "antiferromagnetic", "kind_of_order_is_decided_in_this_method": true, "net_moment_μB_per_formula_unit": 0.0, "site_moments_μB": {"Y2": [0.12, -0.12], "Y3": [0.09, -0.09], "Y4": [0.09, -0.09], "Y5": [0.07, -0.07], "Y6": [0.11, -0.11], "Y7": [0.1, -0.1]}, "list_of_orders": [{"order": "the ground state's order (spins opposed in half of the Y4–Y5 pairs at 3.65 Å, all of the Y4–Y4 pairs at 3.67 Å, all at 3.69 Å, none of the Y5–Y5 pairs at 5.32 Å and all of the Y4–Y4 pairs at 7.28 Å)", "energy_meV_per_magnetic_atom": -4.0}, {"order": "spins opposed in none of the Y4–Y5 pairs at 3.65 Å, none of the Y4–Y4 pairs at 3.67 Å, none at 3.69 Å, all of the Y5–Y5 pairs at 5.32 Å and all of the Y4–Y4 pairs at 7.28 Å (0.2 to 0.5 μB on Y)", "energy_meV_per_magnetic_atom": -3.5}, {"order": "spins opposed in none of the Y4–Y4 pairs at 3.67 Å, all at 3.69 Å and all at 7.28 Å", "energy_meV_per_magnetic_atom": -1.9}, {"order": "parallel spins (0.5 μB on only half of the Y)", "energy_meV_per_magnetic_atom": 0}]}, "ground_state": {"method": "r²SCAN", "program": "dft", "energy_above_hull_meV_per_atom": 52}, "notes_on_the_results": {"notes": ["By their coarse meshes of k-points, the list's energies can be several meV off.", "Spins are parallel out to 3.59 Å, and opposed in all of the Y5–Y7 pairs at 3.62 Å and in none of the Y6–Y6 pairs at 3.62 Å.", "This is the lowest state found from 17 collinear starts. The list's distances and energies, per magnetic atom, are from rougher runs with fewer k-points, on the structure relaxed from parallel spins. With the two compared states relaxed and with the full k-points, this state lies 4.7 meV per magnetic atom below parallel spins. Most of the moment lies outside the spheres of the atoms that count as magnetic, so these energies aren't couplings between those atoms' spins. The list leaves out further states, from −1.8 up. The atoms that count as magnetic here are 92% of the Y."]}}